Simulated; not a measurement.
{"material": "NiSi", "structure_type": "MnP type", "space_group": "Pnma (62)", "method": "Plane-wave PAW DFT, on a perfect, fully ordered crystal. r²SCAN, PBEsol and RPBE each relaxed it at 0 K within its space group, and searched its primitive cell for a lower electronic or magnetic state. Each keeps its own lattice. The main method is r²SCAN, whose lattice and moments any further method takes, with no such search. Spin–orbit coupling is left out unless it's named. The linearised Boltzmann equation was solved with harmonic phonons and their couplings from density-functional perturbation theory. It leaves out thermal expansion, anharmonicity, defects, and scattering by other electrons or by spins. A mean resistivity is that of the mean conductivity. A mean free path is the Fermi surface's ρλ over the resistivity, unless it's weighted by the current.", "lab_check": "This method missed its lab check. At room temperature the main method differed from the measured phonon-limited resistivities of 10 compounds by a factor of 1.6 on average (7 too low). Studies of one compound can differ by 70%. It differed from 16 less certain values, most of which include defects' resistance, by a factor of 1.9 on average (15 too low).", "conventional_cell_by_method": {"r²SCAN": {"a_A": 5.111, "b_A": 3.3447, "c_A": 5.5689}, "PBEsol": {"a_A": 5.1007, "b_A": 3.3578, "c_A": 5.5126}, "RPBE": {"a_A": 5.2142, "b_A": 3.3772, "c_A": 5.6696}}, "primitive_cell_in_r²SCAN": {"vectors_A": [[5.111, 0.0, 0.0], [0.0, 3.3447, 0.0], [0.0, 0.0, 5.5689]], "fractional_sites": [["Ni", 0.0077, 0.25, 0.6889], ["Ni", 0.4923, 0.75, 0.1889], ["Ni", 0.9923, 0.75, 0.3111], ["Ni", 0.5077, 0.25, 0.8111], ["Si", 0.1788, 0.25, 0.0834], ["Si", 0.3212, 0.75, 0.5834], ["Si", 0.8212, 0.75, 0.9166], ["Si", 0.6788, 0.25, 0.4166]]}, "by_method": {"r²SCAN": {"resistivity_uohm_cm": {"295 K": {"along a": 8.66, "along b": 9.53, "along c": 9.22, "mean": 9.12}, "373 K": {"along a": 11.4, "along b": 12.5, "along c": 12.2, "mean": 12.0}, "673 K": {"along a": 21.8, "along b": 23.6, "along c": 23.2, "mean": 22.9}}, "at_295_K": {"mean_free_path_nm": {"along a": 12.2, "along b": 13.7, "along c": 15.8}, "current_weighted_mean_free_path_nm": {"along a": 13.0, "along b": 14.7, "along c": 16.1}}, "on_the_0_K_Fermi_surface": {"electron_phonon_coupling": 0.228, "transport_coupling": {"along a": 0.284, "along b": 0.285, "along c": 0.223}, "log_mean_phonon_meV": 24.1, "squared_plasma_energy_eV2": {"along a": 33.3, "along b": 30.4, "along c": 24.7}}}, "PBEsol": {"resistivity_uohm_cm": {"295 K": {"along a": 8.35, "along b": 8.87, "along c": 8.71, "mean": 8.64}, "373 K": {"along a": 11.0, "along b": 11.6, "along c": 11.5, "mean": 11.4}, "673 K": {"along a": 21.0, "along b": 22.0, "along c": 21.9, "mean": 21.6}}, "at_295_K": {"mean_free_path_nm": {"along a": 12.9, "along b": 14.6, "along c": 16.8}, "current_weighted_mean_free_path_nm": {"along a": 13.7, "along b": 15.6, "along c": 17.1}}, "on_the_0_K_Fermi_surface": {"electron_phonon_coupling": 0.21, "transport_coupling": {"along a": 0.262, "along b": 0.26, "along c": 0.204}, "log_mean_phonon_meV": 23.9, "squared_plasma_energy_eV2": {"along a": 31.9, "along b": 29.9, "along c": 23.9}}}, "RPBE": {"resistivity_uohm_cm": {"295 K": {"along a": 9.46, "along b": 10.7, "along c": 10.6, "mean": 10.2}, "373 K": {"along a": 12.4, "along b": 14.0, "along c": 14.0, "mean": 13.4}, "673 K": {"along a": 23.6, "along b": 26.2, "along c": 26.4, "mean": 25.3}}, "at_295_K": {"mean_free_path_nm": {"along a": 11.1, "along b": 12.2, "along c": 14.1}, "current_weighted_mean_free_path_nm": {"along a": 11.8, "along b": 13.0, "along c": 14.4}}, "on_the_0_K_Fermi_surface": {"electron_phonon_coupling": 0.233, "transport_coupling": {"along a": 0.287, "along b": 0.295, "along c": 0.227}, "log_mean_phonon_meV": 22.0, "squared_plasma_energy_eV2": {"along a": 31.3, "along b": 28.3, "along c": 22.1}}}}, "mean_resistivity_at_295_K": {"range_across_methods_as_percent_of_their_mean": 17.0, "over_copper's_in_the_same_functional": {"r²SCAN": 5.5, "PBEsol": 5.33, "RPBE": 5.49}}, "convergence_in_r²SCAN_at_295_K": {"meshes": {"electrons": [12, 16, 12], "phonons": [3, 4, 3], "scattering": [12, 16, 12]}, "compared_with": {"electrons": [20, 24, 15], "phonons": [5, 6, 5], "scattering": [18, 24, 18]}, "largest_change_of_the_resistivity_along_an_axis_percent": 0.2}, "run_times": ["r²SCAN relaxation of the crystal, with a search for lower electronic states, in the DFT code (8 atoms): 132 s on 16 vCPUs (AMD EPYC).", "PBEsol relaxation of the crystal, with a search for lower electronic states, in the DFT code (8 atoms): 44 s on 32 vCPUs (AMD EPYC).", "RPBE relaxation of the crystal, with a search for lower electronic states, in the DFT code (8 atoms): 56 s on 32 vCPUs (AMD EPYC).", "r²SCAN phonons and phonon-limited resistivity, in the DFT code, 3 runs (8 atoms): 1,730 to 11,959 s each on 32 vCPUs (AMD EPYC).", "PBEsol phonons and phonon-limited resistivity, in the DFT code, 2 runs (8 atoms): 684 to 978 s each on 32 vCPUs (AMD EPYC).", "RPBE phonons and phonon-limited resistivity, in the DFT code, 2 runs (8 atoms): 666 to 895 s each on 32 vCPUs (AMD EPYC)."]}